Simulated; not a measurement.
{"subject": "Diffusion of one P adatom on Ti(0001)", "series": ["Adatoms on Ti(0001), in which the adatom changes", "P adatoms on metals' close-packed faces, in which the substrate's metal changes"], "substrate": "The cell has Ti₆₄ and one adatom, in 11.60 × 11.60 Å at 60°, and is 22.2 Å high. It was cut from the hcp crystal (a = 2.901 Å in PBEsol, and r²SCAN+rVV10's c/a of 1.580), with close-packed rows along x, and its lowest 32 atoms are held. In PBEsol the slab's moments of over 0.3 μB are all parallel. The clean slab was relaxed in each semilocal method, also from one random shake, which found nothing lower by over 0.02 eV. No other reconstruction was tried, whatever the real face does.", "method": {"PBEsol": "Plane-wave PAW in the DFT code, with a cutoff of 420 eV (the middle of a smooth one), 3 × 3 k-points centred on Γ, Gaussian smearing of 0.15 eV extrapolated to zero, and a dipole correction. Spin is collinear, with a free moment. Each site and saddle is converged to 0.03 eV/Å on DFT's own forces, and each saddle's DFT curvature along its path is negative or nearly zero, unless a doubt says otherwise. Forces had an SCF tolerance of 1e-6 eV an atom, which is looser than the default. Each energy had the default, and the program's search for lower electronic states. In a magnetic slab that search keeps the order of the slab's moments.", "r²SCAN+rVV10": "Converged in the same way at its own lattice constant (+0.9%), with a cutoff of 450 eV. Its points began at PBEsol's, and it had no search of its own for other sites or paths.", "RPBE": "Converged in the same way at its own lattice constant (+2.3%), with a cutoff of 420 eV. Its points began at PBEsol's, and it had no search of its own for other sites or paths.", "search": "The learned potential PET-MAD-S v1.6.0 and then PET-OMAD-S v1.0.0, corrected to this case's 15 PBEsol points, proposed the structures. From 6 unlike places it found 1 site and traced 2 paths between sites. Exchange with the surface's atoms isn't covered. Every energy here is DFT's, but which sites a saddle joins, and the stability of each point in other directions, rest on that corrected potential.", "left_out": "The energies have no zero-point or thermal part, and no spin–orbit coupling. The cell is neutral, and the surface has no defects but those named."}, "known_errors": ["Against 87 measured barriers on flat faces, mostly of metals, r²SCAN+rVV10's median error is 26% (0.08 eV), more often too high than too low, which misses our mark of 20%. Between cases that share an adatom or a substrate and differ by over 0.1 eV, it has the right order in 169 of 186 pairs, with a mean error of 47% of the mean difference. The measurements have errors too, and those of different laboratories sometimes differ severalfold. On the 67 that all three have, the median errors are 25% in r²SCAN+rVV10, 26% in PBEsol and 19% in RPBE.", "Against 26 measured adsorption energies of metal atoms, nearly all on metals, r²SCAN+rVV10's median error is 26% (0.53 eV; always guessing the measured median gives 15%), and it binds too strongly in 21. That misses our mark of 10%.", "A harder search from other starts, begun on another potential, was made for 24 random cases of this sort. It changed none of 31 barriers by over 0.03 eV, and 2 more had a value in only one of the searches. Rearranged structures are only met by chance, and it met one over 0.1 eV below the usual search's lowest in 1 of those cases. In one its lowest site was 1.6 eV (20%) higher.", "In 15 random cases on flat metals, two more layers with a finer k-mesh and more vacuum changed barriers by a mean of 0.01 eV (2% of their mean size) and at most 0.03 eV, and adsorption energies by a mean of 0.04 eV (1% or less of their mean size) and at most 0.14 eV. In 1 case the larger cell gave no barrier. In one more the two cells' lowest sites were unlike structures, 2.8 eV apart.", "In 11 random cases on flat metals, a wider cell changed barriers by a mean of 0.01 eV (3% of their mean size) and at most 0.07 eV, and adsorption energies by a mean of 0.04 eV (1% of their mean size) and at most 0.11 eV. In one more the two cells' lowest sites were unlike structures, 1.1 eV apart."], "meanings": "An adsorption energy is from the clean slab and the free atom, and is negative where the atom binds. A barrier for hopping is the highest saddle on the lowest route that was found from the adatom's lowest site to a copy of it, less that site's energy. A structure counts as rearranged, and not as a site, if an atom of the slab has left its place, or if the adatom lies over 2 Å below where it would touch the slab from above (by covalent radii).", "doubts": ["Some of these results are doubtful; see the notes after them."], "energies_eV": {"barrier for hopping, in the easiest direction": {"PBEsol": 0.273, "r²SCAN+rVV10": 0.25, "RPBE": 0.111}, "adsorption energy": {"PBEsol": -6.092, "r²SCAN+rVV10": -5.687, "RPBE": -5.194}}, "agreement_between_methods": ["The barrier for hopping spans 0.162 eV among these 3 methods, or 77% of their mean size.", "The adsorption energy spans 0.898 eV among these 3 methods, or 16% of their mean size.", "They agree on the sign of each energy that more than one of them gives."], "rates_per_second": {"about": "At 25, 100, 250 and 400 °C, for crossing one copy of that saddle from the site that its barrier counts from, by transition-state theory with no tunnelling or recrossing. Every method takes PBEsol's prefactors, which treat the adatom alone, on a held slab, as a quantum harmonic oscillator. The prefactors haven't been checked against measurements, and an error of 0.1 eV in a barrier changes a rate 49-fold at 25 °C and 5.6-fold at 400 °C.", "hopping, in the easiest direction": {"prefactor": "7.4e12, 7.3e12, 7.2e12, 7.1e12 (from vibrations of 5.4, 7.7 and 8.8 THz at the site, and 5.4 and 9.5 THz across the saddle)", "note": "The barrier is under 3 kT from 250 °C in RPBE. The motion is then no longer by separate hops, and the rate is only a scale.", "PBEsol": "1.8e8, 1.5e9, 1.7e10, 6.4e10", "r²SCAN+rVV10": "4.4e8, 3.1e9, 2.8e10, 9.6e10", "RPBE": "9.8e10, 2.3e11, 6.1e11, 1.1e12", "fastest_over_slowest": "5.5e2, 1.5e2, 36, 16"}}, "routes_in_PBEsol": {"barrier for hopping, in the easiest direction": "Routes of this height span the whole plane. On the corrected potential one of them has 2 moves, of 1.4 and 1.5 Å, and advances by (-1.5, -2.5) Å."}, "sites_and_saddles_in_PBEsol": {"lowest site": {"place": "a bridge", "nearest_neighbours_A": "2 Ti at 2.37, 1 Ti at 2.57, 1 Ti at 2.60", "height_over_the_clean_slab's_outermost_atom_A": 1.48, "most_displaced_atom_of_the_slab": "Ti, by 0.34 Å", "adatom's_Hirshfeld_moment_muB_along_the_top_layer's": 0.0, "change_in_the_work_function_eV": 0.05, "atoms_around_the_adatom_A": "P 0.00 0.00 0.00; Ti -1.67 0.06 -1.68; Ti 1.67 0.06 -1.68; Ti 0.00 -2.24 -1.26; Ti 0.00 2.29 -1.24; Ti 0.00 0.85 -3.66; Ti 2.89 -2.54 -1.46; Ti -2.89 -2.54 -1.46; Ti 3.00 2.52 -1.44; Ti -3.00 2.52 -1.45"}, "saddle of the hop": {"energy_over_the_lowest_site_eV": 0.273, "place": "0.3 Å from an hcp hollow (above an atom of the second layer)", "nearest_neighbours_A": "1 Ti at 2.37, 1 Ti at 2.43, 1 Ti at 2.44", "height_over_the_clean_slab's_outermost_atom_A": 1.74, "most_displaced_atom_of_the_slab": "Ti, by 0.14 Å", "adatom's_Hirshfeld_moment_muB_along_the_top_layer's": 0.0, "change_in_the_work_function_eV": 0.14, "adatom's_rough_share_of_the_motion_along_the_path": 0.57, "atoms_around_the_adatom_A": "P 0.00 0.00 0.00; Ti 1.26 -0.72 -1.87; Ti -1.67 -0.65 -1.64; Ti -0.27 1.78 -1.64; Ti -0.19 -3.20 -1.66; Ti 2.68 1.77 -1.66; Ti -0.29 0.17 -3.93; Ti -3.16 1.83 -1.77"}}, "clean_surface": {"work_function_eV": {"PBEsol": 4.47, "r²SCAN+rVV10": 4.04, "RPBE": 4.0}, "top_layer's_d_band_centre_from_the_Fermi_level_eV": {"PBEsol": {"Ti": 1.05}}, "largest_Hirshfeld_moment_of_an_atom_muB": {"PBEsol": 0.77, "r²SCAN+rVV10": 1.68, "RPBE": 1.19}}, "free_atom": {"moment_muB": {"PBEsol": 3.0, "r²SCAN+rVV10": 3.0, "RPBE": 3.0}}, "notes_on_the_results": {"doubts": ["For the lowest site, saddle of the hop and clean slab, the program warned in PBEsol that it couldn't confirm the electronic state as the lowest."]}, "run_times": ["r²SCAN+rVV10 relaxation of a bulk metal in the DFT code (2 atoms): 12 s on 8 vCPUs (AMD EPYC).", "r²SCAN+rVV10 relaxation of a clean slab (64 atoms): 1,138 s on 16 vCPUs (AMD EPYC).", "PBEsol relaxation of a bulk metal in the DFT code (2 atoms): 9 s on 8 vCPUs (AMD EPYC).", "PBEsol relaxation of a clean slab, 2 runs (64 atoms): 132 to 874 s each on 16 vCPUs (AMD EPYC).", "search for sites and paths on the learned potential PET-MAD-S v1.6.0 (65 atoms): 94 s on 8 vCPUs (AMD EPYC).", "PBEsol single points that steer the search in the DFT code, 2 runs (65 atoms): 246 to 349 s each on 16 vCPUs (AMD EPYC, Intel Xeon).", "search for sites and paths on the learned potential PET-OMAD-S v1.0.0, corrected to the DFT points so far, 2 runs (65 atoms): 79 to 120 s each on 8 vCPUs (AMD EPYC).", "PBEsol points that settle a minimum, and its search for lower states, in the DFT code (65 atoms): 953 s on 16 vCPUs (AMD EPYC).", "PBEsol points that settle a saddle, and its search for lower states, in the DFT code, 2 runs (65 atoms): 1,473 to 1,698 s each on 16 vCPUs (Intel Xeon).", "PBEsol single point of a clean slab, with the search for lower states, in the DFT code (64 atoms): 888 s on 16 vCPUs (AMD EPYC).", "PBEsol states of a free atom in the DFT code (1 atoms): 12 s on 8 vCPUs (AMD EPYC).", "PBEsol single points for the adatom's vibrations in the DFT code, 2 runs (65 atoms): 322 to 491 s each on 16 vCPUs (AMD EPYC, Intel Xeon 6975P-C).", "r²SCAN+rVV10 single point of a clean slab, with the search for lower states, in the DFT code (64 atoms): 332 s on 16 vCPUs (AMD EPYC).", "r²SCAN+rVV10 states of a free atom in the DFT code (1 atoms): 36 s on 8 vCPUs (AMD EPYC).", "r²SCAN+rVV10 points that settle a minimum, and its search for lower states, in the DFT code (65 atoms): 463 s on 16 vCPUs (AMD EPYC).", "r²SCAN+rVV10 points that settle a saddle, and its search for lower states, in the DFT code, 2 runs (65 atoms): 659 to 789 s each on 16 vCPUs (AMD EPYC).", "RPBE relaxation of a bulk metal in the DFT code (2 atoms): 9 s on 8 vCPUs (AMD EPYC).", "RPBE relaxation of a clean slab, 2 runs (64 atoms): 93 to 278 s each on 16 vCPUs (AMD EPYC).", "RPBE single point of a clean slab, with the search for lower states, in the DFT code (64 atoms): 273 s on 16 vCPUs (AMD EPYC).", "RPBE states of a free atom in the DFT code (1 atoms): 13 s on 8 vCPUs (AMD EPYC).", "RPBE points that settle a minimum, and its search for lower states, in the DFT code (65 atoms): 417 s on 16 vCPUs (AMD EPYC).", "RPBE points that settle a saddle, and its search for lower states, in the DFT code, 2 runs (65 atoms): 617 to 694 s each on 16 vCPUs (Intel Xeon)."]}